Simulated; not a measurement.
{"formula": "ZnAl2O4", "space_group": "Fd-3m", "property": "the gap in a hybrid made for molecules, with unscreened exchange at long range", "method": {"name": "a long-range corrected hybrid, starting from the crystal as relaxed in r²SCAN", "program": "dft", "settings": {"hybrid": "CAM-B3LYP"}, "run_in": "CAM-B3LYP", "as_run": ["The DFT code calculated the crystal as relaxed in r²SCAN, with no atom moved, in CAM-B3LYP, which has 19% exact exchange at short range and 65% at long range, with parameters fitted to molecules."], "in_general": "CAM-B3LYP (Yanai et al., 2004) and LC-ωPBE (Vydrov and Scuseria, 2006) lack a crystal's screening. Spin–orbit coupling and zero-point motion are left out. Allowing for those, in our tests CAM-B3LYP's gaps were 1 to 3 eV too wide in semiconductors and main-group oxides, and LC-ωPBE's 4 to 5, reaching 5 and 7 with partly filled d shells. CAM-B3LYP was within about 1 eV in alkali halides and alkaline-earth fluorides. The DFT code gives the levels and the moments. Our own scripts find the band edges, taking levels between the k-mesh's points from a like hybrid of shorter range."}, "notes": ["The DFT code calculated the crystal as relaxed in r²SCAN, with no atom moved, in CAM-B3LYP, which has 19% exact exchange at short range and 65% at long range, with parameters fitted to molecules."], "structure": {"origin_choice": 2, "cell": {"a": 8.079}, "sites": [["Zn", "8a", 0.125, 0.125, 0.125], ["Al", "16d", 0.5, 0.5, 0.5], ["O", "32e", 0.2641, 0.2641, 0.2641]], "relaxed_in": "r²SCAN", "starting_structure": "a measured one from the Crystallography Open Database"}, "values": {"band_gap_by_CAM-B3LYP_in_eV": 9.34}, "notes_on_the_results": {"notes": ["Band gap (CAM-B3LYP): 9.34 eV, direct, at Γ. r²SCAN's own gap is 4.77 eV, and direct."]}, "run_times": {"this_calculation": ["CAM-B3LYP single point (14 atoms, 4×4×4 k-mesh): 7 s on 16 vCPUs (Intel Xeon)."]}}